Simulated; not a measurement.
{"formula": "SrAg4In8", "space_group": "I4/mmm", "property": "relaxed structure and formation energy", "method": {"name": "r²SCAN", "program": "dft", "known_error": "On alloys and other crystals with few anions or none in our tests, it missed measured formation enthalpies by 0.05 eV per atom and volumes by 1.5% on average. Its competing phases and elements may have used any of our builds. Put on one zero, their energies agreed within 0.13 meV per atom in nine of ten, but about one magnetic run in fifty ended in another state."}, "notes": ["A learned potential took the relaxation's first steps, and DFT finished it. No distortion of lower symmetry was looked for, except any that an order of spins or orbitals brings, so the crystal may be unstable against one.", "The hull is built from a list of measured and predicted phases of these elements, in the same method. Most of those were relaxed by a learned potential and then loosely by DFT, which in a few left the potential's cell as it was.", "In our tests the cohesive energies of 22 transition metals missed by 0.4 eV per atom on average, and a compound carries its elements' errors in proportion.", "The states at the Fermi level are averaged over about 0.1 eV.", "A label such as In1 counts that element's sites, in the structure's order.", "The formation energy is relative to fcc Sr (ferromagnetic in r²SCAN, unlike the real metal; the moments lower that metal by about 8 meV per Sr atom), fcc Ag and tetragonal In.", "Our list of phases has no other structure of this formula, so none was compared."], "values": {"formation_energy_eV_per_atom": -0.175, "energy_above_hull_meV_per_atom": 28, "cohesive_energy_eV_per_atom": 2.67, "band_gap_eV": 0.0, "states_at_fermi_level_per_eV_per_atom": 0.3, "unenhanced_sommerfeld_coefficient_mJ_per_K2_per_mol_of_atoms": 0.71, "density_g_per_cm3": 7.97, "volume_Å3_per_atom": 23.04, "magnetic_order": "none", "dimensions_of_bonding": 3, "is_polar": false, "nearest_neighbours_Å": {"Ag–In": 2.94, "In–In": 3.08, "Sr–In": 3.5}, "neighbours": {"Sr": "12 In (4 at 3.50 and 8 at 3.67 Å) and 8 Ag at 3.86 Å", "Ag": "8 In (4 at 2.94 and 4 at 3.08 Å), 2 Ag at 2.95 Å and 2 Sr at 3.86 Å [icosahedron]", "In1": "9 In (5 at 3.08 to 3.24 and 4 at 3.67 Å), 4 Ag at 3.08 Å and 1 Sr at 3.50 Å", "In2": "4 Ag at 2.94 Å, 6 In (2 at 3.10, 2 at 3.23 and 2 at 3.24 Å) and 2 Sr at 3.67 Å [distorted icosahedron]"}, "lowest_mixture_of_other_formulas": [{"formula": "SrAg6In6", "space_group": "Immm", "share_of_atoms": 0.455, "formation_energy_eV_per_atom": -0.208, "structure_is_from": "Alexandria"}, {"formula": "Sr2AgIn12", "space_group": "P4/nbm", "share_of_atoms": 0.315, "formation_energy_eV_per_atom": -0.295, "structure_is_from": "Alexandria"}, {"formula": "AgIn2", "space_group": "Fm-3m", "share_of_atoms": 0.231, "formation_energy_eV_per_atom": -0.066, "structure_is_by_analogy": true}], "energy_above_that_mixture_meV_per_atom": 28}, "structure": {"cell": {"a": 10.077, "c": 5.898}, "sites": [["Sr", "2a", 0, 0, 0], ["Ag", "8f", 0.25, 0.25, 0.25], ["In", "8i", 0.3473, 0, 0], ["In", "8j", 0.2826, 0.5, 0]], "relaxed_in": "r²SCAN", "before_relaxation": {"source": "a calculated one from the Alexandria database", "space_group": "I4/mmm", "cell": {"a": 10.249, "c": 5.89}, "sites": [["Sr", "2a", 0, 0, 0], ["Ag", "8f", 0.25, 0.25, 0.25], ["In", "8i", 0.3481, 0, 0], ["In", "8j", 0.2853, 0.5, 0]]}}, "notes_on_the_results": {"notes": ["The AgIn₂ in the mixture lies 19 meV per atom below a measured form, which is in space group I4/mcm (COD 1509415).", "The relaxed crystal is itself among the listed phases, one from Alexandria.", "No lower state came from starting with parallel spins."]}, "run_times": {"relaxation_and_ground_state": ["The learned potential PET-MAD, first guess at the structure, which DFT may not use (13 atoms): 12 s on 4 vCPUs (Intel Xeon).", "r²SCAN single point, 5 runs (13 atoms): from 8 s (108 k-points, light settings) to 22 s (320 k-points) on 4 vCPUs (Intel Xeon), summing to 73 s.", "r²SCAN relaxation, 2 runs (13 atoms): 24 s (320 k-points, 4 steps) and 41 s (160 k-points, 5 steps) on 4 vCPUs (Intel Xeon).", "r²SCAN single point with band energies (13 atoms, 160 k-points, bands at 84 k-points): 51 s on 4 vCPUs (Intel Xeon Platinum 8488C).", "Together these used 13 vCPU-minutes."]}}